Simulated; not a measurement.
{"formula": "BaRh6Si4", "space_group": "P-6m2", "property": "relaxed structure and formation energy", "method": {"name": "r²SCAN", "program": "dft", "known_error": "On alloys and other crystals with few anions or none in our tests, it missed measured formation enthalpies by 0.05 eV per atom and volumes by 1.5% on average. Its competing phases and elements may have used any of our builds. Put on one zero, their energies agreed within 0.13 meV per atom in nine of ten, but about one magnetic run in fifty ended in another state."}, "notes": ["A learned potential took the relaxation's first steps, and DFT finished it. No distortion of lower symmetry was looked for, except any that an order of spins or orbitals brings, so the crystal may be unstable against one.", "The hull is built from a list of measured and predicted phases of these elements, in the same method. Most of those were relaxed by a learned potential and then loosely by DFT, which in a few left the potential's cell as it was.", "In our tests the cohesive energies of 22 transition metals missed by 0.4 eV per atom on average, and a compound carries its elements' errors in proportion.", "The states at the Fermi level are averaged over about 0.1 eV.", "A label such as Rh1 counts that element's sites, in the structure's order.", "The formation energy is relative to bcc Ba, fcc Rh and diamond Si.", "Our list of phases has no other structure of this formula, so none was compared."], "values": {"formation_energy_eV_per_atom": -0.833, "energy_above_hull_meV_per_atom": 35, "cohesive_energy_eV_per_atom": 5.68, "band_gap_eV": 0.0, "states_at_fermi_level_per_eV_per_atom": 0.32, "unenhanced_sommerfeld_coefficient_mJ_per_K2_per_mol_of_atoms": 0.75, "density_g_per_cm3": 8.67, "volume_Å3_per_atom": 15.09, "magnetic_order": "none", "dimensions_of_bonding": 3, "is_polar": false, "nearest_neighbours_Å": {"Rh–Si": 2.46, "Ba–Rh": 3.14}, "neighbours": {"Ba": "12 Rh (6 at 3.14 and 6 at 3.57 Å) and 6 Si at 3.18 Å", "Rh1": "5 Si (1 at 2.46 and 4 at 2.48 Å), 6 Rh (2 at 2.84 and 4 at 2.88 Å) and 2 Ba at 3.57 Å", "Rh2": "4 Si (2 at 2.49 and 2 at 2.53 Å), 6 Rh (2 at 2.78 and 4 at 2.88 Å) and 2 Ba at 3.14 Å", "Si1": "9 Rh (3 at 2.46 and 6 at 2.49 Å) [tricapped trigonal prism]", "Si2": "6 Rh (4 at 2.48 and 2 at 2.53 Å), 2 Si at 2.68 Å and 2 Ba at 3.18 Å"}, "shortest_distances_of_other_pairs_Å": {"Ba–Ba": 3.8}, "lowest_mixture_of_other_formulas": [{"formula": "BaRh3Si2", "space_group": "Imma", "share_of_atoms": 0.545, "formation_energy_eV_per_atom": -0.876, "structure_is_by_analogy": true}, {"formula": "Rh3Si2", "space_group": "P-3m1", "share_of_atoms": 0.455, "formation_energy_eV_per_atom": -0.858, "structure_is_from": "the Materials Project"}], "energy_above_that_mixture_meV_per_atom": 35}, "structure": {"cell": {"a": 7.102, "c": 3.801}, "sites": [["Ba", "1a", 0, 0, 0], ["Rh", "3j", 0.5333, 0.4667, 0], ["Rh", "3k", 0.203, 0.797, 0.5], ["Si", "1c", "1/3", "2/3", 0], ["Si", "3k", 0.7924, 0.2076, 0.5]], "relaxed_in": "r²SCAN", "before_relaxation": {"source": "a calculated one from the Open Quantum Materials Database", "space_group": "P-6m2", "cell": {"a": 7.166, "c": 3.832}, "sites": [["Ba", "1a", 0, 0, 0], ["Rh", "3j", 0.5336, 0.4664, 0], ["Rh", "3k", 0.2032, 0.7968, 0.5], ["Si", "1c", "1/3", "2/3", 0], ["Si", "3k", 0.7935, 0.2065, 0.5]]}}, "notes_on_the_results": {"notes": ["The relaxed crystal is itself among the listed phases, one from OQMD.", "No lower state came from starting with parallel spins."]}, "run_times": {"relaxation_and_ground_state": ["The learned potential PET-MAD, first guess at the structure, which DFT may not use (11 atoms): 12 s on 4 vCPUs (AMD EPYC).", "r²SCAN single point, 5 runs (11 atoms): from 8 s (225 k-points, light settings) to 23 s (637 k-points) on 4 vCPUs (AMD EPYC), summing to 75 s.", "r²SCAN relaxation (11 atoms, 270 k-points, 5 steps): 24 s on 4 vCPUs (AMD EPYC).", "r²SCAN single point with band energies (11 atoms, 360 k-points, bands at 144 k-points): 13 s on 16 vCPUs (AMD EPYC).", "Together these used 11 vCPU-minutes."]}}